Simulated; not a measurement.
{"material": "β-Al₁.₅In₀.₅O₃/β-Ga₂O₃ on β-Al₁.₅In₀.₅O₃(−201)", "family": "junctions of β-Ga₂O₃'s alloys", "design": {"substrate": "beta-Al1.5In0.5O3", "face": "-201", "first": "beta-Al1.5In0.5O3", "second": "beta-Ga2O3"}, "junction": "β-Al₁.₅In₀.₅O₃/β-Ga₂O₃ on β-Al₁.₅In₀.₅O₃(−201)", "structure": "β-gallia", "substrate": "β-Al₁.₅In₀.₅O₃", "face": "(−201)", "method": {"program": "dft", "version": "0.2.0 for most permittivities and relaxations of superlattices", "settings": "PAW at 520 eV. Each layer is relaxed in r²SCAN as a strained bulk crystal. Its band edges are those of a dielectric-dependent hybrid, which is PBE0 with its share of exact exchange set once to the inverse of the layer's electronic permittivity in r²SCAN. r²SCAN adds the shifts from a finer k-mesh and from spin–orbit coupling. The potentials at the atoms of an r²SCAN superlattice line up the two layers, whose middles are held while the interfaces relax, and the barriers are the mean of its two interfaces'."}, "check_against_measurements": {"summary": "The barrier for electrons was compared with 10 measured junctions of β-(Al,Ga)₂O₃ on β-Ga₂O₃ (Bhuiyan et al., 2020, 2021 and 2023; Wakabayashi et al., 2018), each a valence offset from photoemission plus measured gaps, with up to 52% Al, which was rounded to eighths. Its mean error was 0.07 eV in a value and 0.12 eV in a change between two junctions, but nine of the ten come from one laboratory and are uncertain by 0.15 to 0.2 eV, and four are on (100), which isn't offered here since its calculated value depends by up to 0.2 eV on where the alloy's cell is cut. The barrier for holes, on which the type of alignment rests, failed its check, and the face's effect, alloys with In or more Al, other substrates and the gaps are unchecked.", "properties": {"barrier for electrons": {"bar": "met", "least_change_taken_as_resolved": "0.2 eV"}}, "failed": {"barrier for holes": "an error in a change of 0.133 eV, against a bar of 0.06 and 0.125 for predicting no change"}}, "warnings": "An alloy is one small ordered cell, the interfaces are undoped, and the atoms don't vibrate. Whether a layer could be grown, or would relax its strain, separate or take another structure, is untested.", "definitions": "The barrier for electrons is the second layer's conduction edge less the first's, and that for holes is the first's valence edge less the second's. Of the four methods, the last is the result, and the only one that the check against measurements speaks of. The substrate only sets the lattice in the plane. Strain is positive under tension, against a lattice that in an alloy is interpolated linearly between calculated ones.", "barriers_from_the_first_layer_into_the_second_eV": {"r²SCAN": {"electrons": -0.978, "holes": 0.286}, "HSE06": {"electrons": -0.852, "holes": 0.25}, "dielectric-dependent hybrid": {"electrons": -1.013, "holes": -0.071}, "that hybrid with spin–orbit coupling": {"electrons": -1.014, "holes": -0.071}}, "calculated_alignment": "between straddling and staggered, as one barrier is under 0.1 eV", "layers": [{"material": "β-Al₁.₅In₀.₅O₃", "is_an_ordered_model_of_an_alloy": true, "strains_along_the_cell_vectors_in_the_plane_percent": [0.0, 0.0], "principal_strains_in_the_plane_percent": [0.0, 0.0], "strain_along_the_growth_percent": 0.34, "mean_bonds_A": {"In–O": 2.137, "Al–O": 1.968, "Al–O in tetrahedra": 1.774}, "electronic_permittivity_r2scan": 3.22, "share_of_exact_exchange": 0.311, "orbitals_of_the_edges_r2scan": {"valence": {"O 2p": 0.969, "Al 3p": 0.02}, "conduction": {"O 2s": 0.283, "O 2p": 0.093, "In 5s": 0.32, "In 5p": 0.021, "Al 3s": 0.275, "Al 3p": 0.008}}, "gap_eV": {"r²SCAN": 3.692, "HSE06": 4.751, "dielectric-dependent hybrid": 6.109, "that hybrid with spin–orbit coupling": 6.111}, "structure_before_relaxing_A": {"symbols": ["O", "O", "O", "O", "O", "O", "O", "O", "O", "O", "O", "O", "In", "Al", "In", "Al", "Al", "Al", "Al", "Al"], "cell": [[14.841328, 0.0, 0.0], [0.0, 3.035, 0.0], [3.413725, 0.0, 4.654295]], "positions": [[3.308328, 0.0, 1.009982], [10.728992, 1.5175, 1.009982], [13.143528, 0.0, 1.023945], [5.722864, 1.5175, 1.023945], [8.265936, 0.0, 1.233388], [15.6866, 1.5175, 1.233388], [9.989117, 0.0, 3.420907], [2.568453, 1.5175, 3.420907], [5.111525, 0.0, 3.63035], [12.532189, 1.5175, 3.63035], [14.946725, 0.0, 3.644313], [7.526061, 1.5175, 3.644313], [5.066534, 0.0, 0.027926], [12.487198, 1.5175, 0.027926], [13.188519, 0.0, 4.626369], [5.767855, 1.5175, 4.626369], [14.819893, 0.0, 1.791904], [7.399229, 1.5175, 1.791904], [3.435161, 0.0, 2.862392], [10.855825, 1.5175, 2.862392]]}, "structure_after_relaxing_A": {"symbols": ["O", "O", "O", "O", "O", "O", "O", "O", "O", "O", "O", "O", "In", "Al", "In", "Al", "Al", "Al", "Al", "Al"], "cell": [[14.841328, 0.0, 0.0], [0.0, 3.035, 0.0], [3.441089, 0.0, 4.67021]], "positions": [[3.128133, -0.0, 1.096273], [11.003571, 1.5175, 1.046685], [13.329655, 0.0, 0.91455], [5.770814, 1.5175, 1.138775], [8.13535, -0.0, 1.386156], [15.643293, 1.5175, 1.258629], [10.147067, 0.0, 3.284053], [2.639124, 1.5175, 3.411581], [4.952761, -0.0, 3.75566], [12.511603, 1.5175, 3.531435], [15.154283, 0.0, 3.573937], [7.278845, 1.5175, 3.623524], [5.000464, -0.0, -0.029887], [12.659729, 1.5175, -0.028938], [13.281952, 0.0, 4.700096], [5.622688, 1.5175, 4.699148], [14.89309, 0.0, 1.77429], [7.336293, 1.5175, 1.852327], [3.389327, -0.0, 2.895919], [10.946124, 1.5175, 2.817883]]}}, {"material": "β-Ga₂O₃", "is_an_ordered_model_of_an_alloy": false, "strains_along_the_cell_vectors_in_the_plane_percent": [0.71, -0.13], "principal_strains_in_the_plane_percent": [-0.13, 0.71], "strain_along_the_growth_percent": -0.27, "mean_bonds_A": {"Ga–O": 2.0, "Ga–O in tetrahedra": 1.845}, "electronic_permittivity_r2scan": 3.78, "share_of_exact_exchange": 0.265, "orbitals_of_the_edges_r2scan": {"valence": {"O 2p": 0.986, "Ga 4p": 0.006, "Ga 3d": 0.007}, "conduction": {"O 2s": 0.318, "O 2p": 0.009, "Ga 4s": 0.661, "Ga 4p": 0.012}}, "gap_eV": {"r²SCAN": 3.0, "HSE06": 4.149, "dielectric-dependent hybrid": 5.025, "that hybrid with spin–orbit coupling": 5.026}, "structure_before_relaxing_A": {"symbols": ["O", "O", "O", "O", "O", "O", "O", "O", "O", "O", "O", "O", "Ga", "Ga", "Ga", "Ga", "Ga", "Ga", "Ga", "Ga"], "cell": [[14.841328, 0.0, 0.0], [0.0, 3.035, 0.0], [3.420712, 0.0, 4.682617]], "positions": [[3.309844, 0.0, 1.016128], [10.730508, 1.5175, 1.016128], [13.145065, 0.0, 1.030176], [5.724401, 1.5175, 1.030176], [8.267787, 0.0, 1.240893], [15.688451, 1.5175, 1.240893], [9.994252, 0.0, 3.441723], [2.573588, 1.5175, 3.441723], [5.116974, 0.0, 3.652441], [12.537638, 1.5175, 3.652441], [14.952195, 0.0, 3.666489], [7.531531, 1.5175, 3.666489], [5.066576, 0.0, 0.028096], [12.48724, 1.5175, 0.028096], [13.195464, 0.0, 4.654521], [5.7748, 1.5175, 4.654521], [14.822582, 0.0, 1.802807], [7.401918, 1.5175, 1.802807], [3.439457, 0.0, 2.879809], [10.860121, 1.5175, 2.879809]]}, "structure_after_relaxing_A": {"symbols": ["O", "O", "O", "O", "O", "O", "O", "O", "O", "O", "O", "O", "Ga", "Ga", "Ga", "Ga", "Ga", "Ga", "Ga", "Ga"], "cell": [[14.841328, 0.0, 0.0], [0.0, 3.035, 0.0], [3.431754, 0.0, 4.678219]], "positions": [[3.321182, -0.0, 1.016023], [10.741846, 1.5175, 1.016023], [13.161961, -0.0, 1.023566], [5.741297, 1.5175, 1.023566], [8.273965, -0.0, 1.230377], [15.694629, 1.5175, 1.230377], [9.999117, 0.0, 3.447842], [2.578453, 1.5175, 3.447842], [5.111121, -0.0, 3.654654], [12.531785, 1.5175, 3.654654], [14.951901, -0.0, 3.662197], [7.531237, 1.5175, 3.662197], [5.071902, -0.0, 0.012983], [12.492566, 1.5175, 0.012983], [13.201181, -0.0, 4.665237], [5.780517, 1.5175, 4.665237], [14.826099, -0.0, 1.797962], [7.405435, 1.5175, 1.797962], [3.446983, -0.0, 2.880257], [10.867647, 1.5175, 2.880257]]}}], "superlattice": {"thicknesses_A": {"β-Al₁.₅In₀.₅O₃": 14.0, "β-Ga₂O₃": 14.0}, "atoms_held": [1, 4, 7, 10, 13, 16, 19, 22, 25, 28, 31, 34, 37, 40, 43, 46, 49, 52, 55, 58, 61, 64, 67, 70, 73, 76, 79, 82, 85, 88, 91, 94, 97, 100, 103, 106, 109, 112, 115, 118], "structure_before_relaxing_A": {"symbols": ["O", "O", "O", "O", "O", "O", "O", "O", "O", "O", "O", "O", "O", "O", "O", "O", "O", "O", "O", "O", "O", "O", "O", "O", "O", "O", "O", "O", "O", "O", "O", "O", "O", "O", "O", "O", "In", "In", "In", "Al", "Al", "Al", "In", "In", "In", "Al", "Al", "Al", "Al", "Al", "Al", "Al", "Al", "Al", "Al", "Al", "Al", "Al", "Al", "Al", "O", "O", "O", "O", "O", "O", "O", "O", "O", "O", "O", "O", "O", "O", "O", "O", "O", "O", "O", "O", "O", "O", "O", "O", "O", "O", "O", "O", "O", "O", "O", "O", "O", "O", "O", "O", "Ga", "Ga", "Ga", "Ga", "Ga", "Ga", "Ga", "Ga", "Ga", "Ga", "Ga", "Ga", "Ga", "Ga", "Ga", "Ga", "Ga", "Ga", "Ga", "Ga", "Ga", "Ga", "Ga", "Ga"], "cell": [[14.841328, 0.0, 0.0], [0.0, 3.035, 0.0], [5.777201, 0.0, 28.045287]], "positions": [[3.128133, 0.0, 1.096273], [6.569222, 0.0, 5.766483], [10.010311, 0.0, 10.436693], [11.003571, 1.5175, 1.046685], [14.44466, 1.5175, 5.716895], [3.044421, 1.5175, 10.387105], [13.329655, 0.0, 0.91455], [1.929416, 0.0, 5.58476], [5.370505, 0.0, 10.25497], [5.770814, 1.5175, 1.138775], [9.211903, 1.5175, 5.808985], [12.652992, 1.5175, 10.479195], [8.13535, 0.0, 1.386156], [11.576439, 0.0, 6.056366], [15.017528, 0.0, 10.726576], [0.801965, 1.5175, 1.258629], [4.243054, 1.5175, 5.928839], [7.684143, 1.5175, 10.599049], [10.147067, 0.0, 3.284053], [13.588156, 0.0, 7.954263], [17.029245, 0.0, 12.624473], [2.639124, 1.5175, 3.411581], [6.080213, 1.5175, 8.081791], [9.521302, 1.5175, 12.752001], [4.952761, 0.0, 3.75566], [8.39385, 0.0, 8.42587], [11.834939, 0.0, 13.09608], [12.511603, 1.5175, 3.531435], [15.952692, 1.5175, 8.201645], [4.552453, 1.5175, 12.871855], [15.154283, 0.0, 3.573937], [3.754044, 0.0, 8.244147], [7.195133, 0.0, 12.914357], [7.278845, 1.5175, 3.623524], [10.719934, 1.5175, 8.293734], [14.161023, 1.5175, 12.963944], [10.777665, 0.0, 28.0154], [8.441553, 0.0, 4.640323], [11.882642, 0.0, 9.310533], [18.43693, 1.5175, 28.016349], [1.25949, 1.5175, 4.641272], [4.700579, 1.5175, 9.311482], [13.281952, 0.0, 4.700096], [16.723041, 0.0, 9.370306], [5.322802, 0.0, 14.040516], [5.622688, 1.5175, 4.699148], [9.063777, 1.5175, 9.369358], [12.504866, 1.5175, 14.039568], [14.89309, 0.0, 1.77429], [3.492851, 0.0, 6.4445], [6.93394, 0.0, 11.11471], [7.336293, 1.5175, 1.852327], [10.777382, 1.5175, 6.522537], [14.218471, 1.5175, 11.192747], [3.389327, 0.0, 2.895919], [6.830416, 0.0, 7.566129], [10.271505, 0.0, 12.236339], [10.946124, 1.5175, 2.817883], [14.387213, 1.5175, 7.488093], [2.986974, 1.5175, 12.158303], [13.644449, 0.0, 15.026653], [17.076203, 0.0, 19.704872], [5.666629, 0.0, 24.383091], [6.223785, 1.5175, 15.026653], [9.655539, 1.5175, 19.704872], [13.087293, 1.5175, 24.383091], [8.6439, 0.0, 15.034196], [12.075654, 0.0, 19.712415], [15.507408, 0.0, 24.390634], [16.064564, 1.5175, 15.034196], [4.65499, 1.5175, 19.712415], [8.086744, 1.5175, 24.390634], [3.755904, 0.0, 15.241007], [7.187658, 0.0, 19.919226], [10.619412, 0.0, 24.597445], [11.176568, 1.5175, 15.241007], [14.608322, 1.5175, 19.919226], [18.040076, 1.5175, 24.597445], [5.481056, 0.0, 17.458472], [8.91281, 0.0, 22.136691], [12.344564, 0.0, 26.81491], [12.90172, 1.5175, 17.458472], [16.333474, 1.5175, 22.136691], [19.765228, 1.5175, 26.81491], [15.434388, 0.0, 17.665284], [18.866142, 0.0, 22.343503], [7.456568, 0.0, 27.021722], [8.013724, 1.5175, 17.665284], [11.445478, 1.5175, 22.343503], [14.877232, 1.5175, 27.021722], [10.43384, 0.0, 17.672827], [13.865594, 0.0, 22.351046], [17.297348, 0.0, 27.029265], [17.854504, 1.5175, 17.672827], [6.44493, 1.5175, 22.351046], [9.876684, 1.5175, 27.029265], [15.395169, 0.0, 14.023613], [3.985595, 0.0, 18.701832], [7.417349, 0.0, 23.380051], [7.974505, 1.5175, 14.023613], [11.406259, 1.5175, 18.701832], [14.838013, 1.5175, 23.380051], [8.68312, 0.0, 18.675867], [12.114874, 0.0, 23.354086], [15.546628, 0.0, 28.032305], [16.103784, 1.5175, 18.675867], [19.535538, 1.5175, 23.354086], [8.125964, 1.5175, 28.032305], [10.308038, 0.0, 15.808592], [13.739792, 0.0, 20.486811], [17.171546, 0.0, 25.16503], [17.728702, 1.5175, 15.808592], [6.319128, 1.5175, 20.486811], [9.750882, 1.5175, 25.16503], [13.77025, 0.0, 16.890887], [17.202004, 0.0, 21.569106], [5.79243, 0.0, 26.247325], [6.349586, 1.5175, 16.890887], [9.78134, 1.5175, 21.569106], [13.213094, 1.5175, 26.247325]]}, "structure_after_relaxing_A": {"symbols": ["O", "O", "O", "O", "O", "O", "O", "O", "O", "O", "O", "O", "O", "O", "O", "O", "O", "O", "O", "O", "O", "O", "O", "O", "O", "O", "O", "O", "O", "O", "O", "O", "O", "O", "O", "O", "In", "In", "In", "Al", "Al", "Al", "In", "In", "In", "Al", "Al", "Al", "Al", "Al", "Al", "Al", "Al", "Al", "Al", "Al", "Al", "Al", "Al", "Al", "O", "O", "O", "O", "O", "O", "O", "O", "O", "O", "O", "O", "O", "O", "O", "O", "O", "O", "O", "O", "O", "O", "O", "O", "O", "O", "O", "O", "O", "O", "O", "O", "O", "O", "O", "O", "Ga", "Ga", "Ga", "Ga", "Ga", "Ga", "Ga", "Ga", "Ga", "Ga", "Ga", "Ga", "Ga", "Ga", "Ga", "Ga", "Ga", "Ga", "Ga", "Ga", "Ga", "Ga", "Ga", "Ga"], "cell": [[14.841328, 0.0, 0.0], [0.0, 3.035, 0.0], [5.777201, 0.0, 28.045287]], "positions": [[3.200855, 0.0, 1.140301], [6.569222, 0.0, 5.766483], [10.014138, 0.0, 10.425181], [10.861905, 1.5175, 1.028159], [14.44466, 1.5175, 5.716896], [3.000568, 1.5175, 10.431284], [13.246251, -0.0, 0.975886], [1.929416, 0.0, 5.58476], [5.356577, 0.0, 10.237002], [5.876161, 1.5175, 1.160876], [9.211903, 1.5175, 5.808985], [12.657496, 1.5175, 10.503068], [8.301807, 0.0, 1.310551], [11.576439, 0.0, 6.056367], [15.004507, 0.0, 10.688795], [0.733861, 1.5175, 1.27427], [4.243054, 1.5175, 5.928839], [7.683282, 1.5175, 10.593929], [10.160088, -0.0, 3.321835], [13.588156, 0.0, 7.954264], [16.862788, -0.0, 12.700079], [2.639985, 1.5175, 3.416701], [6.080213, 1.5175, 8.081791], [9.589406, 1.5175, 12.73636], [4.96669, -0.0, 3.773628], [8.39385, 0.0, 8.42587], [11.918344, 0.0, 13.034744], [12.507099, 1.5175, 3.507562], [15.952692, 1.5175, 8.201645], [4.447106, 1.5175, 12.849754], [15.150457, -0.0, 3.585449], [3.754044, 0.0, 8.244147], [7.122412, -0.0, 12.87033], [7.322699, 1.5175, 3.579346], [10.719934, 1.5175, 8.293735], [14.30269, 1.5175, 12.982471], [10.85431, 0.0, 28.050335], [8.441554, 0.0, 4.640324], [11.898125, 0.0, 9.313041], [18.330739, 1.5175, 28.092075], [1.25949, 1.5175, 4.641272], [4.684533, 1.5175, 9.313558], [13.26647, -0.0, 4.69759], [16.723041, 0.0, 9.370307], [5.246158, -0.0, 14.005582], [5.638734, 1.5175, 4.697072], [9.063777, 1.5175, 9.369358], [12.611057, 1.5175, 13.963843], [14.831494, -0.0, 1.802537], [3.492851, 0.0, 6.444501], [6.917114, 0.0, 11.073291], [7.479651, 1.5175, 1.794299], [10.777382, 1.5175, 6.522537], [14.244502, 1.5175, 11.200665], [3.406153, -0.0, 2.937339], [6.830416, 0.0, 7.56613], [10.333101, 0.0, 12.208093], [10.920093, 1.5175, 2.809965], [14.387213, 1.5175, 7.488093], [2.843616, 1.5175, 12.216331], [13.561471, -0.0, 14.976832], [17.076202, 0.0, 19.704872], [5.655487, -0.0, 24.393178], [6.369475, 1.5175, 15.065386], [9.655538, 1.5175, 19.704872], [13.108042, 1.5175, 24.347192], [8.733642, 0.0, 14.965959], [12.075654, 0.0, 19.712415], [15.506069, -0.0, 24.424836], [15.965476, 1.5175, 14.985676], [4.65499, 1.5175, 19.712415], [8.067318, 1.5175, 24.374773], [3.584678, -0.0, 15.319974], [7.187658, 0.0, 19.919226], [10.624711, -0.0, 24.614329], [11.246954, 1.5175, 15.233521], [14.608322, 1.5175, 19.919226], [18.024965, 1.5175, 24.592665], [5.475757, 0.0, 17.441588], [8.91281, 0.0, 22.136691], [12.51579, 0.0, 26.735943], [12.916831, 1.5175, 17.463252], [16.333474, 1.5175, 22.136691], [19.694842, 1.5175, 26.822396], [15.435727, 0.0, 17.631081], [18.866142, 0.0, 22.343503], [7.366826, -0.0, 27.089958], [8.03315, 1.5175, 17.681144], [11.445478, 1.5175, 22.343503], [14.97632, 1.5175, 27.070241], [10.444981, 0.0, 17.662739], [13.865594, 0.0, 22.351046], [17.380325, 0.0, 27.079085], [17.833754, 1.5175, 17.708725], [6.44493, 1.5175, 22.351046], [9.730993, 1.5175, 26.990531], [15.308467, -0.0, 13.978253], [3.985594, 0.0, 18.701832], [7.400528, -0.0, 23.375069], [8.083, 1.5175, 13.944686], [11.406258, 1.5175, 18.701832], [14.851549, 1.5175, 23.373576], [8.69994, 0.0, 18.680848], [12.114873, 0.0, 23.354086], [15.633329, 0.0, 28.077664], [16.090247, 1.5175, 18.682342], [19.535537, 1.5175, 23.354086], [8.017468, 1.5175, 28.111231], [10.370135, 0.0, 15.786756], [13.739792, 0.0, 20.486811], [17.18393, -0.0, 25.214109], [17.571756, 1.5175, 15.868326], [6.319128, 1.5175, 20.486811], [9.723471, 1.5175, 25.13495], [13.757866, 0.0, 16.841808], [17.202004, 0.0, 21.569106], [5.730333, -0.0, 26.269162], [6.376997, 1.5175, 16.920967], [9.78134, 1.5175, 21.569106], [13.37004, 1.5175, 26.187591]]}}, "run_times": ["r²SCAN relaxation of a strained layer in the DFT code, 2 runs (20 atoms): 19 to 36 s each on 16 vCPUs (AMD EPYC, Intel Xeon).", "r²SCAN bands and permittivity of a strained layer in the DFT code, 2 runs (20 atoms): 61 to 128 s each on 16 vCPUs (Intel Xeon).", "r²SCAN, HSE06, dielectric-dependent hybrid and spin–orbit levels of a strained layer in the DFT code, 2 runs (20 atoms): 42 to 102 s each on 16 vCPUs (AMD EPYC).", "r²SCAN relaxation of the superlattice (120 atoms): 110 s on 16 vCPUs (AMD EPYC)."]}